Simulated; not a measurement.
{"series": "Ions by the loss of F from ZrF2(OH)ₙ, in the gas", "what_changes": "the number of OH ligands, n", "about": "These values are gathered from the members' own records, and the series may have further members that aren't given here. A pair of members is compared in the methods that have both. The methods disagree on it if two put it in opposite orders, each by more than any stated margin, and it's otherwise too close to tell if one is within that margin. Signs are counted likewise. A percentage is null where the mean size is within the margin. Agreement between methods doesn't show that they're right.", "quantities": [{"quantity": "the threshold at 0 K of dissociative attachment, with the electron on what is lost, in eV", "methods_and_checks": ["A threshold is the least energy that an electron has to bring for the parts at rest, with no barrier or resonance calculated, and a negative one means that the step gives out energy. Single points in PySCF, in a triple-zeta basis with diffuse functions (quadruple zeta for CCSD(T)), on ωB97X-D3(BJ) structures, with a shared spin–orbit shift and, unless the value is vertical, zero-point energy. A member may never have been made. Each ion has the lowest form that any start reached. Other isomers weren't searched for, and may lie lower. Thresholds of attachment aren't checked against measurements."], "members": [{"member": "e⁻ + ZrF2(OH) → ZrF(OH) + F⁻", "note": "The singlet of ZrF(OH) lies too close to its triplet to be sure of its spin.", "ωB97M-V": 3.64, "PBE0-D3(BJ)": 3.57, "r²SCAN-D4": 3.64, "B2GP-PLYP-D3(BJ)": 3.6, "CCSD(T)": 3.65}, {"member": "e⁻ + ZrF2(OH)2 → ZrF(OH)2 + F⁻", "ωB97M-V": 3.37, "PBE0-D3(BJ)": 3.34, "r²SCAN-D4": 3.39, "B2GP-PLYP-D3(BJ)": 3.34, "CCSD(T)": 3.38}], "agreement": {"margin": 0.05, "all methods": {"on_each_member's_sign": {"agree": 2, "disagree": 0}, "on_each_pair's_order": {"agree": 1, "disagree": 0}}, "PBE0-D3(BJ) against ωB97M-V": {"on_each_member's_sign": {"agree": 2, "disagree": 0}, "on_each_pair's_order": {"agree": 1, "disagree": 0}, "mean_difference": -0.05, "mean_absolute_difference_as_percent_of_the_mean_size": 1.4, "mean_absolute_difference_in_changes_between_members_as_percent_of_their_mean_size": 14.8}, "r²SCAN-D4 against ωB97M-V": {"on_each_member's_sign": {"agree": 2, "disagree": 0}, "on_each_pair's_order": {"agree": 1, "disagree": 0}, "mean_difference": 0.01, "mean_absolute_difference_as_percent_of_the_mean_size": 0.3, "mean_absolute_difference_in_changes_between_members_as_percent_of_their_mean_size": 7.4}, "B2GP-PLYP-D3(BJ) against ωB97M-V": {"on_each_member's_sign": {"agree": 2, "disagree": 0}, "on_each_pair's_order": {"agree": 1, "disagree": 0}, "mean_difference": -0.035, "mean_absolute_difference_as_percent_of_the_mean_size": 1.0, "mean_absolute_difference_in_changes_between_members_as_percent_of_their_mean_size": 3.7}, "CCSD(T) against ωB97M-V": {"on_each_member's_sign": {"agree": 2, "disagree": 0}, "on_each_pair's_order": {"agree": 1, "disagree": 0}, "mean_difference": 0.01, "mean_absolute_difference_as_percent_of_the_mean_size": 0.3, "mean_absolute_difference_in_changes_between_members_as_percent_of_their_mean_size": 0.0}}}, {"quantity": "the threshold at 0 K of dissociative ionisation, in eV", "methods_and_checks": ["A threshold is the least energy that an electron has to bring for the parts at rest, with no barrier or resonance calculated, and a negative one means that the step gives out energy. Single points in PySCF, in a triple-zeta basis with diffuse functions (quadruple zeta for CCSD(T)), on ωB97X-D3(BJ) structures, with a shared spin–orbit shift and, unless the value is vertical, zero-point energy. A member may never have been made. Each ion has the lowest form that any start reached. Other isomers weren't searched for, and may lie lower. The check that follows covers only the members that are marked as within it. On 16 measured thresholds of dissociative ionisation (of halomethanes, three hydrides and three carbonyls), ωB97M-V is off by a mean of 0.25 eV (2.1%), which passes the limit of 3% that was set beforehand, as do its trends."], "members": [{"member": "e⁻ + ZrF2(OH) → ZrF(OH)⁺ + F + 2 e⁻", "ωB97M-V": 13.55, "PBE0-D3(BJ)": 13.46, "r²SCAN-D4": 13.57, "B2GP-PLYP-D3(BJ)": 13.62, "CCSD(T)": 13.68}, {"member": "e⁻ + ZrF2(OH)2 → ZrF(OH)2⁺ + F + 2 e⁻", "ωB97M-V": 13.5, "PBE0-D3(BJ)": 13.36, "r²SCAN-D4": 13.47, "B2GP-PLYP-D3(BJ)": 13.52, "CCSD(T)": 13.58}], "agreement": {"margin": 0.05, "all methods": {"on_each_member's_sign": {"agree": 2, "disagree": 0}, "on_each_pair's_order": {"agree": 0, "disagree": 0, "too_close_to_tell": 1}}, "PBE0-D3(BJ) against ωB97M-V": {"on_each_member's_sign": {"agree": 2, "disagree": 0}, "on_each_pair's_order": {"agree": 0, "disagree": 0, "too_close_to_tell": 1}, "mean_difference": -0.115, "mean_absolute_difference_as_percent_of_the_mean_size": 0.9, "mean_absolute_difference_in_changes_between_members_as_percent_of_their_mean_size": 100.0}, "r²SCAN-D4 against ωB97M-V": {"on_each_member's_sign": {"agree": 2, "disagree": 0}, "on_each_pair's_order": {"agree": 0, "disagree": 0, "too_close_to_tell": 1}, "mean_difference": -0.005, "mean_absolute_difference_as_percent_of_the_mean_size": 0.2, "mean_absolute_difference_in_changes_between_members_as_percent_of_their_mean_size": 100.0}, "B2GP-PLYP-D3(BJ) against ωB97M-V": {"on_each_member's_sign": {"agree": 2, "disagree": 0}, "on_each_pair's_order": {"agree": 0, "disagree": 0, "too_close_to_tell": 1}, "mean_difference": 0.045, "mean_absolute_difference_as_percent_of_the_mean_size": 0.3, "mean_absolute_difference_in_changes_between_members_as_percent_of_their_mean_size": 100.0}, "CCSD(T) against ωB97M-V": {"on_each_member's_sign": {"agree": 2, "disagree": 0}, "on_each_pair's_order": {"agree": 0, "disagree": 0, "too_close_to_tell": 1}, "mean_difference": 0.105, "mean_absolute_difference_as_percent_of_the_mean_size": 0.8, "mean_absolute_difference_in_changes_between_members_as_percent_of_their_mean_size": 100.0}}}, {"quantity": "the threshold at 0 K of dissociative attachment, with the electron on what remains, in eV", "methods_and_checks": ["A threshold is the least energy that an electron has to bring for the parts at rest, with no barrier or resonance calculated, and a negative one means that the step gives out energy. Single points in PySCF, in a triple-zeta basis with diffuse functions (quadruple zeta for CCSD(T)), on ωB97X-D3(BJ) structures, with a shared spin–orbit shift and, unless the value is vertical, zero-point energy. A member may never have been made. Each ion has the lowest form that any start reached. Other isomers weren't searched for, and may lie lower. Thresholds of attachment aren't checked against measurements."], "members": [{"member": "e⁻ + ZrF2(OH) → ZrF(OH)⁻ + F", "ωB97M-V": 6.1, "PBE0-D3(BJ)": 6.12, "r²SCAN-D4": 6.27, "B2GP-PLYP-D3(BJ)": 6.13, "CCSD(T)": 6.04}, {"member": "e⁻ + ZrF2(OH)2 → ZrF(OH)2⁻ + F", "ωB97M-V": 6.25, "PBE0-D3(BJ)": 6.14, "r²SCAN-D4": 6.31, "B2GP-PLYP-D3(BJ)": 6.19, "CCSD(T)": 6.12}], "agreement": {"margin": 0.05, "all methods": {"on_each_member's_sign": {"agree": 2, "disagree": 0}, "on_each_pair's_order": {"agree": 0, "disagree": 0, "too_close_to_tell": 1}}, "PBE0-D3(BJ) against ωB97M-V": {"on_each_member's_sign": {"agree": 2, "disagree": 0}, "on_each_pair's_order": {"agree": 0, "disagree": 0, "too_close_to_tell": 1}, "mean_difference": -0.045, "mean_absolute_difference_as_percent_of_the_mean_size": 1.1, "mean_absolute_difference_in_changes_between_members_as_percent_of_their_mean_size": 86.7}, "r²SCAN-D4 against ωB97M-V": {"on_each_member's_sign": {"agree": 2, "disagree": 0}, "on_each_pair's_order": {"agree": 0, "disagree": 0, "too_close_to_tell": 1}, "mean_difference": 0.115, "mean_absolute_difference_as_percent_of_the_mean_size": 1.9, "mean_absolute_difference_in_changes_between_members_as_percent_of_their_mean_size": 73.3}, "B2GP-PLYP-D3(BJ) against ωB97M-V": {"on_each_member's_sign": {"agree": 2, "disagree": 0}, "on_each_pair's_order": {"agree": 1, "disagree": 0}, "mean_difference": -0.015, "mean_absolute_difference_as_percent_of_the_mean_size": 0.7, "mean_absolute_difference_in_changes_between_members_as_percent_of_their_mean_size": 60.0}, "CCSD(T) against ωB97M-V": {"on_each_member's_sign": {"agree": 2, "disagree": 0}, "on_each_pair's_order": {"agree": 1, "disagree": 0}, "mean_difference": -0.095, "mean_absolute_difference_as_percent_of_the_mean_size": 1.5, "mean_absolute_difference_in_changes_between_members_as_percent_of_their_mean_size": 46.7}}}]}